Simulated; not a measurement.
{"series": "Exchange of X in MnX2 with HF, in the gas", "what_changes": "the ligand X", "about": "These values are gathered from the members' own records, and the series may have further members that aren't given here. A pair of members is compared in the methods that have both. The methods disagree on it if two put it in opposite orders, each by more than any stated margin, and it's otherwise too close to tell if one is within that margin. Signs are counted likewise. A percentage is null where the mean size is within the margin. Agreement between methods doesn't show that they're right.", "quantities": [{"quantity": "the reaction's enthalpy at 298 K, in kJ/mol", "methods_and_checks": ["Single points, in Gaussian bases, on PBE0-D3(BJ) structures, with shared vibrational and spin–orbit terms. CCSD(T) is in a triple-zeta basis, with MP2's correction to quadruple zeta. A member may never have been made. The check that follows covers only the members that are marked as within it. On 30 measured exchange enthalpies (nearly all the mean, per ligand, of replacing all of a centre's halides, methyls or hydrides with HF or water), ωB97M-V is off by a mean of 5 kJ/mol (11%), and passes the marks that were set beforehand."], "members": [{"member": "MnCp2 (X = Cp)", "note": "The methods disagree on the spin of MnCp2: the doublet is lower in r²SCAN-D4 and ωB97M(2). Every value is for the sextet. ", "ωB97M-V": -12.9, "PBE0-D3(BJ)": -15.1, "r²SCAN-D4": -22.5, "ωB97M(2)": -10.3, "CCSD(T)": -8.5}, {"member": "Mn(EtCp)2 (X = EtCp, ethylcyclopentadienyl)", "note": "Without the double hybrid the functionals' values of the reaction energy still span 45 kJ/mol, and no CCSD(T) decides between them. The methods disagree on the spin of Mn(EtCp)2: the sextet is lower in PBE0-D3(BJ). Every value is for the doublet. Its own record has more doubts.", "ωB97M-V": -7.4, "PBE0-D3(BJ)": -39.8, "r²SCAN-D4": 5.5, "ωB97M(2)": 103.7}, {"member": "Mn(iPr-amd)2 (X = iPr-amd, N,N'-diisopropylacetamidinato)", "ωB97M-V": -0.9, "PBE0-D3(BJ)": 0.3, "r²SCAN-D4": -5.4, "ωB97M(2)": 4.2}], "agreement": {"margin": 4.0, "all methods": {"on_each_member's_sign": {"agree": 1, "disagree": 2}, "on_each_pair's_order": {"agree": 1, "disagree": 2}}, "PBE0-D3(BJ) against ωB97M-V": {"on_each_member's_sign": {"agree": 2, "disagree": 0, "too_close_to_tell": 1}, "on_each_pair's_order": {"agree": 2, "disagree": 1}, "mean_difference": -11.1, "mean_absolute_difference_as_percent_of_the_mean_size": 168.9, "mean_absolute_difference_in_changes_between_members_as_percent_of_their_mean_size": 280.0}, "r²SCAN-D4 against ωB97M-V": {"on_each_member's_sign": {"agree": 1, "disagree": 1, "too_close_to_tell": 1}, "on_each_pair's_order": {"agree": 2, "disagree": 1}, "mean_difference": -0.4, "mean_absolute_difference_as_percent_of_the_mean_size": 127.4, "mean_absolute_difference_in_changes_between_members_as_percent_of_their_mean_size": 187.5}, "ωB97M(2) against ωB97M-V": {"on_each_member's_sign": {"agree": 1, "disagree": 1, "too_close_to_tell": 1}, "on_each_pair's_order": {"agree": 2, "disagree": 1}, "mean_difference": 39.6, "mean_absolute_difference_as_percent_of_the_mean_size": 560.4, "mean_absolute_difference_in_changes_between_members_as_percent_of_their_mean_size": 904.2}}}, {"quantity": "the saddle point's enthalpy over the separate reactants at 298 K, in kJ/mol", "methods_and_checks": ["Single points, in Gaussian bases, on PBE0-D3(BJ) structures, with shared vibrational and spin–orbit terms. CCSD(T) is in a triple-zeta basis, with MP2's correction to quadruple zeta. A member may never have been made. The check that follows covers only the members that are marked as within it. A check on 9 measured activation energies (of β-hydride elimination from alkyls of B, Al and Ga, and of the decay of SiH4, Si2H6 and GeH4) missed its marks, as only 5 gave a saddle in PBE0. With ωB97M-V added for such saddles, 9 of the same cases give one, and ωB97M-V is off by a mean of 10 kJ/mol (6.3%), and most on Si2H6, whose saddle lies under its products. Its changes between like molecules are 83% off, and too few are clear for a verdict. Any complex of the two reactants isn't calculated here. Where a Lewis acid meets a base such as NH3 or H2O, the barrier from their complex can be higher by 100 kJ/mol or more."], "members": [{"member": "MnCp2 (X = Cp)", "note": "The saddle lies below the separate reactants, which first bind to each other. The methods disagree on the spin of MnCp2: the doublet is lower in r²SCAN-D4 and ωB97M(2). Every value is for the sextet. ", "ωB97M-V": -4.7, "PBE0-D3(BJ)": -14.0, "r²SCAN-D4": -27.3, "ωB97M(2)": 1.9, "CCSD(T)": 3.8}, {"member": "Mn(EtCp)2 (X = EtCp, ethylcyclopentadienyl)", "note": "The saddle is a doublet, and leads to products of that spin or to their complex. Reaching the sextet product needs a change of spin, and a saddle in that spin may lie lower. Without the double hybrid the functionals' values of the reaction energy still span 45 kJ/mol, and no CCSD(T) decides between them. The methods disagree on the spin of Mn(EtCp)2: the sextet is lower in PBE0-D3(BJ). Every value is for the doublet. Its own record has more doubts.", "ωB97M-V": 118.2, "PBE0-D3(BJ)": 113.4, "r²SCAN-D4": 95.2, "ωB97M(2)": 150.5}], "agreement": {"margin": 4.0, "all methods": {"on_each_member's_sign": {"agree": 1, "disagree": 0, "too_close_to_tell": 1}, "on_each_pair's_order": {"agree": 1, "disagree": 0}}, "PBE0-D3(BJ) against ωB97M-V": {"on_each_member's_sign": {"agree": 2, "disagree": 0}, "on_each_pair's_order": {"agree": 1, "disagree": 0}, "mean_difference": -7.05, "mean_absolute_difference_as_percent_of_the_mean_size": 11.5, "mean_absolute_difference_in_changes_between_members_as_percent_of_their_mean_size": 3.7}, "r²SCAN-D4 against ωB97M-V": {"on_each_member's_sign": {"agree": 2, "disagree": 0}, "on_each_pair's_order": {"agree": 1, "disagree": 0}, "mean_difference": -22.8, "mean_absolute_difference_as_percent_of_the_mean_size": 37.1, "mean_absolute_difference_in_changes_between_members_as_percent_of_their_mean_size": 0.3}, "ωB97M(2) against ωB97M-V": {"on_each_member's_sign": {"agree": 1, "disagree": 0, "too_close_to_tell": 1}, "on_each_pair's_order": {"agree": 1, "disagree": 0}, "mean_difference": 19.4, "mean_absolute_difference_as_percent_of_the_mean_size": 31.7, "mean_absolute_difference_in_changes_between_members_as_percent_of_their_mean_size": 20.9}}}]}